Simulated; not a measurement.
{"formula": "TiCu2Zn4", "space_group": "Cmmm", "property": "Bader charges", "method": {"name": "r²SCAN, with Bader's analysis of the density", "program": "our DFT code", "known_error": "In our tests on over 100 crystals, our DFT code's and VASP's mean charges of an element differed by 0.01 e in the median, and by about 0.3 e at most, in perchlorates, where our DFT code's match a calculation with all the electrons."}, "notes": ["Sites are numbered by element in the order of the structure's list, and are given only where an element's atoms differ by 0.05 e or more.", "A Bader charge is not an oxidation state: in a salt it's usually smaller, and in an alloy it also counts how the atoms share the space.", "Our own script averages the atoms' charges, and gives any maximum of the density on a bond between two like atoms of a non-metal or metalloid to those atoms.", "Electrons between the atoms, as in an electride, count as an atom's unless the density has a maximum there.", "The remaining notes are on the crystal's structure and ground state.", "r²SCAN can give a metal moments that are too large, or that the real one lacks, and can choose the wrong order."], "caution": "The crystal's structure or ground state is in some doubt; see the notes after the results.", "structure": {"cell": {"a": 4.208, "b": 16.517, "c": 2.745}, "sites": [["Ti", "2a", 0, 0, 0], ["Cu", "4j", 0, 0.4284, 0.5], ["Zn", "4i", 0, 0.2976, 0], ["Zn", "4j", 0, 0.151, 0.5]], "relaxed_in": "r²SCAN", "starting_structure": "a calculated one from the Alexandria database"}, "values": {"mean_charges_e": {"Ti": 1.25, "Cu": -0.54, "Zn": -0.04}, "charges_of_unlike_sites_e": {"Zn1": 0.03, "Zn2": -0.11}, "mean_basin_volumes_Å3": {"Ti": 11.2, "Cu": 14.5, "Zn": 13.8}}, "ground_state": {"method": "r²SCAN", "program": "our DFT code", "energy_above_hull_meV_per_atom": 94, "magnetic_order": "antiferromagnetic"}, "notes_on_the_results": {"notes": ["The remaining notes are on the crystal's structure and ground state.", "In its magnetic order, a distortion shifts atoms by up to 0.03 Å, which is averaged out in the structure that is given."]}, "run_times": {"this_property": ["Our DFT code, r²SCAN single point with Bader charges (28 atoms, 288 k-points, spin-polarised): 4.2 min on 16 vCPUs (AMD EPYC)."]}}